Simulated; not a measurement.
{"reaction": "[FeF₄(H₂O)₂]⁻ + F⁻ ⇌ [FeF₅(H₂O)]²⁻ + H₂O", "what": "Binding of F⁻, to give Fe(III) with 5 × fluoride, at a net charge of −2", "ligand": {"name": "fluoride", "as_a_neutral_molecule": "HF", "SMILES_without_its_movable_protons,_and_with_its_donors_numbered": "[F-:1]"}, "about": "An equilibrium in water at 25 °C and infinite dilution, of the sort that decides what wet etches, cleans and polishes dissolve and keep in solution. A complex here has one central atom, and is given in its lowest form found, with whatever number of bound waters that has. Ions and ligands are crossed to fill series, so many of these species would really precipitate, polymerise or react further, or form too slowly to be seen, and none of that is considered.", "series": ["Binding of F⁻, to give M(III) with 5 × fluoride, at a net charge of −2", "Binding of L, with a charge of −1, to give Fe(III) with 5 × L, at a net charge of −2", "Binding of F⁻, to give Fe(III) with n × fluoride, at a net charge of +3 − n"], "method": {"solvent": "There are two models of the water, both inside a continuum. The fuller one gives each solute 12 explicit outer waters, beyond any that are bound to its centre. The other has no outer waters. The continuum has no hydrogen bonds, and hydrates small or highly charged ions too weakly, so without outer waters a reaction that neutralises charge is often too favourable by many powers of ten.", "structures": "The learned potential OrbMol-v2, with a cheap continuum and corrections from DFT, searched the number of bound waters, the donors, the protons' places, the shape and the conformation. The lowest forms were then relaxed in B3LYP-D4 by PySCF, in C-PCM water with SMD's radii, with def2-SVP on H to F, def2-TZVP on heavier atoms (less the main groups' f functions), and diffuse functions on N, chalcogens and halogens. They were ranked by their free energy in ωB97M-V, the main method, less 8 kJ/mol for each bound water, which is our estimate of its gain from outer waters. The lowest was given outer waters, as were any close second and any likely form with one or two more bound waters, which may last only among outer ones. The lowest of those was then taken, by that method and the potential's vibrations, or by DFT's own where those were in doubt. It's used in every method. The model with no outer waters uses the form from which that cluster was begun, which needn't be its own lowest. Except under its clusters, a species is described below as it is with no outer waters.", "outer_waters": "The learned potential searched about 250 arrangements of the outer waters on that form, and B3LYP-D4 relaxed the whole of the likeliest cluster in which the solute keeps its protons and ligands. Its vibrations are from one-sided differences of DFT's forces, less the potential's estimate of their anharmonic error. A solute X has the chemical potential of X(H₂O)₁₂, less that of (H₂O)₁₂ at a twelfth of the liquid's concentration. One minimum so stands for the liquid's many arrangements. Bound waters may come off as it relaxes, which leaves more than 12 outer ones, and those further ones are subtracted at water's own chemical potential. The solute's conformation isn't searched again among the waters, so it may keep an inner hydrogen bond that they would really open. A free ligand, or an ion with only water's ligands, usually has the mean of two or three independent searches. Any CCSD(T) value with outer waters is ωB97M-V's, plus what CCSD(T) changes in the reaction without them, in which each proton is for this counted as H₃O⁺ less H₂O. There is none if a species has another form among the waters.", "free_energies": "All methods share the terms for nuclear motion: a rigid rotor with B3LYP-D4's unscaled harmonic vibrations, from differences of its forces, with Grimme's free-rotor entropy for modes under about 100 cm⁻¹. Small imaginary wavenumbers, which waters' nearly free turns often give, count as real. The terms include the spin's multiplicity and the symmetry number, which for a complex and its clusters is that of its donors on the nearest ideal polyhedron, halved if it's chiral and its ligand isn't. A linear complex has the whole molecule's, if that is larger. Other forms, conformers and orbital degeneracy aren't counted. Solutes are at 1 mol/L, and water is the pure liquid.", "stand_ins": "So it searched again, with a closed-shell element standing in for the centre, for the forms and outer waters of [FeF₄(H₂O)₂]⁻, and for the forms and outer waters of [FeF₅(H₂O)]²⁻. DFT relaxed both results with the real element, and the second was taken if it was clearly lower or a new form.", "energies": "Final energies are single points by PySCF, in the def2-TZVPD basis with density fitting, in SMD's continuum of water at 25 °C, with SMD18's radii for Br and I and at least 2 Å for each metal. Elements past Kr have def2's scalar-relativistic core potentials, and there is no other relativity, no spin–orbit coupling and no counterpoise correction. The second continuum is C-PCM, with 1.2 times the van der Waals radii (1.32 Å for H, and at least 2.4 Å for metals) and no surface tensions. The values in a vacuum are on the same structures. There most ions with two or more negative charges don't bind their last electrons, which only the basis holds in. Open shells are unrestricted. Several fillings of the centre's open shell were tried where its levels lie close.", "water": "With outer waters, a water molecule's chemical potential is the step from (H₂O)₁₂ to (H₂O)₁₃, by the means of about 16 searches of each. Without them, it's that of one molecule in the continuum, at 55.34 mol/L.", "properties": "Charges, spins and Wiberg's bond orders are of ωB97M-V's orbitals in SMD, in intrinsic atomic orbitals that are built on the free atoms' Hartree–Fock orbitals. The frontier levels are that calculation's too, where the lowest empty one is often a diffuse state, and the dipole is about the centre of mass.", "tests": "Of 464 species that were searched again with twice the starts, 13 came out over 14 kJ/mol lower with outer waters, which is 2.5 powers of ten in a constant, and 13 as much higher. The largest fall was 25 kJ/mol. Of 925 searches of outer waters on ions that had several, 1 ended over 25 kJ/mol above their middle one, or the lower of two. Such a stray is left out, but wouldn't be noticed in a complex with a ligand, which nearly always has only one. In 189 reactions with no outer waters, ωB97M-V/def2-QZVPPD was 2.9 kJ/mol from the main method on average (4.2% of their free energies' mean size). In 189 reactions with no outer waters, ωB97M-V by Psi4 was 0.9 kJ/mol from the main method on average (1.3% of their free energies' mean size).", "runs": "The runs below include those on rival forms, whose warnings needn't apply to the forms that are used."}, "results": [{"model": "with 12 outer waters", "equation": "[FeF₄(H₂O)₂]⁻ + F⁻ ⇌ [FeF₅(H₂O)]²⁻ + H₂O", "known_error": "Against 553 binding constants that were measured, or follow from measured constants, ωB97M-V's values with 12 outer waters were 2.5 powers of ten off on average (50% of their mean size), with a mean error of +1.8. The other methods' average misses were: PBE0-D3(BJ) 3.3, r²SCAN-D4 2.9, CCSD(T) 2.5 (on 131). Between like-charged cases that differ only in the ion or the ligand, the 2741 changes were off by 67% of their measured mean size, and 92% of the 1754 of a power of ten or more had the right sign. Within one oxidation state, the 2708 changes were off by 67% of their measured mean size, and 92% of the 1736 of a power of ten or more had the right sign. The check of ωB97M-V, whose marks were 2 powers of ten, 50% and 85%, was missed. For the 270 with a ligand that we class, like this one, as binding by one donor, the mean error was +0.3, with a standard deviation of 1.9. For the 12 with this case's charges, the mean error was −0.8, with a standard deviation of 2.0. For the 19 with this ion, the mean error was +2.4, with a standard deviation of 4.2. For the 44 with this ligand, the mean error was +0.1, with a standard deviation of 1.5.", "scatter": "Independent searches of one solute's outer waters scatter by about 6 kJ/mol, which here is a standard deviation of about 1.5 in the value.", "log₁₀ K of binding": {"ωB97M-V": -0.2, "PBE0-D3(BJ)": -1.4, "r²SCAN-D4": -0.9}, "agreement": "The 3 methods agree in sign, and span 1.2. They share the structures and the model of the water, whose errors aren't in that spread."}, {"model": "with no outer waters", "equation": "[FeF₄(H₂O)₂]⁻ + F⁻ ⇌ [FeF₅(H₂O)]²⁻ + H₂O", "known_error": "Against 553 binding constants that were measured, or follow from measured constants, ωB97M-V's values with no outer waters were 9.3 powers of ten off on average (185% of their mean size), with a mean error of +9.3. The other methods' average misses were: PBE0-D3(BJ) 10.0, r²SCAN-D4 10.1, LC-ωPBE-D3(BJ) 10.4, CCSD(T) 9.1 (on 188). Between like-charged cases that differ only in the ion or the ligand, the 2741 changes were off by 121% of their measured mean size, and 93% of the 1754 of a power of ten or more had the right sign. Within one oxidation state, the 2708 changes were off by 120% of their measured mean size, and 93% of the 1736 of a power of ten or more had the right sign. The check of ωB97M-V, whose marks were 2 powers of ten, 50% and 85%, was missed. For the 270 with a ligand that we class, like this one, as binding by one donor, the mean error was +6.9, with a standard deviation of 5.1. For the 12 with this case's charges, the mean error was +3.5, with a standard deviation of 5.4. For the 19 with this ion, the mean error was +18.2, with a standard deviation of 9.7. For the 44 with this ligand, the mean error was +14.4, with a standard deviation of 3.7.", "log₁₀ K of binding": {"ωB97M-V": 9.7, "PBE0-D3(BJ)": 9.3, "r²SCAN-D4": 10.0, "LC-ωPBE-D3(BJ)": 8.8}, "agreement": "The 4 methods agree in sign, and span 1.2, or 12% of ωB97M-V's value. They share the structures and the model of the water, whose errors aren't in that spread.", "in_another_continuum": {"ωB97M-V in C-PCM": 9.0}}], "free_energy's_parts_kJ_per_mol": {"ωB97M-V energy in a vacuum": 175.0, "ωB97M-V SMD solvation": -229.7, "B3LYP-D4 nuclear motion, with spin and symmetry": -0.4, "total with no outer waters": -55.1, "ωB97M-V change to the model with outer waters": 56.3, "total with 12 outer waters": 1.2}, "species": [{"species": "[FeF₄(H₂O)₂]⁻", "spin": "sextet", "spins_tried": ["sextet"], "ωB97M-V_⟨S²⟩": 8.755, "coordination_number": 6, "shape": "octahedral", "opposite_each_other": ["F and F", "F and H₂O", "F and H₂O"], "bonds_to_the_centre": [{"donor": "F", "B3LYP-D4_lengths_Å": [1.892, 1.893, 1.909, 1.909], "ωB97M-V_bond_orders": [0.38, 0.38, 0.34, 0.34]}, {"donor": "H₂O", "B3LYP-D4_lengths_Å": [2.247, 2.248], "ωB97M-V_bond_orders": [0.14, 0.14]}], "ωB97M-V_charges_e": {"Fe": 1.97, "F, on average": -0.78, "H₂O, on average": 0.07}, "ωB97M-V_spin_on_the_centre": 4.35, "most_positive_proton": {"on": "O", "ωB97M-V_charge_e": 0.427, "B3LYP-D4_bond_length_Å": 0.971}, "ωB97M-V_levels_eV": {"highest filled": -10.831, "lowest empty": -0.142}, "ωB97M-V_dipole_D": 13.6, "ωB97M-V_SMD_solvation_energy_kJ_per_mol": -369.4, "B3LYP-D4_zero_point_energy_kJ_per_mol": 144.5, "symmetry_number": 2, "searched": {"relaxations by the learned potential": 704, "constitutions ranked by DFT": 17, "forms that DFT began to relax": 16}, "other_forms": [{"form": "[FeF₄(H₂O)]⁻", "spin": "sextet", "shape": "trigonal bipyramidal", "donors": {"F": 4, "H₂O": 1}, "free_energy_above_it_with_no_outer_waters_kJ_per_mol": {"ωB97M-V": 1.9, "PBE0-D3(BJ)": -4.5, "r²SCAN-D4": 0.8, "LC-ωPBE-D3(BJ)": -5.8}}, {"form": "[FeF₄]⁻", "spin": "sextet", "shape": "tetrahedral", "donors": {"F": 4}, "free_energy_above_it_with_no_outer_waters_kJ_per_mol": {"ωB97M-V": -1.9, "PBE0-D3(BJ)": -13.7, "r²SCAN-D4": -2.8, "LC-ωPBE-D3(BJ)": -17.3}}], "its_clusters_with_outer_waters": [{"hydrogen_bonds_given_to_the_outer_waters": 4, "hydrogen_bonds_taken_from_them": 6, "ωB97M-V_charge_on_them_e": -0.06, "B3LYP-D4_bonds_to_the_centre_Å": {"F": [1.921, 1.921, 1.946, 1.957], "H₂O": [2.107, 2.117]}, "ωB97M-V_chemical_potential_less_that_with_no_outer_waters_kJ_per_mol": -36.6}]}, {"species": "F⁻", "spin": "singlet", "ωB97M-V_most_negative_donor's_charge_e": -1.0, "ωB97M-V_levels_eV": {"highest filled": -10.196, "lowest empty": 3.901}, "ωB97M-V_dipole_D": 0.0, "ωB97M-V_SMD_solvation_energy_kJ_per_mol": -358.7, "B3LYP-D4_zero_point_energy_kJ_per_mol": 0.0, "symmetry_number": 1, "its_clusters_with_outer_waters": [{"hydrogen_bonds_given_to_the_outer_waters": 0, "hydrogen_bonds_taken_from_them": 5, "ωB97M-V_charge_on_them_e": -0.36, "ωB97M-V_chemical_potential_less_that_with_no_outer_waters_kJ_per_mol": -73.5}, {"hydrogen_bonds_given_to_the_outer_waters": 0, "hydrogen_bonds_taken_from_them": 4, "ωB97M-V_charge_on_them_e": -0.35, "ωB97M-V_chemical_potential_less_that_with_no_outer_waters_kJ_per_mol": -68.4}, {"hydrogen_bonds_given_to_the_outer_waters": 0, "hydrogen_bonds_taken_from_them": 4, "ωB97M-V_charge_on_them_e": -0.33, "ωB97M-V_chemical_potential_less_that_with_no_outer_waters_kJ_per_mol": -70.5}]}, {"species": "[FeF₅(H₂O)]²⁻", "spin": "sextet", "spins_tried": ["sextet"], "ωB97M-V_⟨S²⟩": 8.755, "coordination_number": 6, "shape": "octahedral", "opposite_each_other": ["F and F", "F and F", "F and H₂O"], "bonds_to_the_centre": [{"donor": "F", "B3LYP-D4_lengths_Å": [1.916, 1.94, 1.944, 1.949, 1.951], "ωB97M-V_bond_orders": [0.35, 0.31, 0.31, 0.3, 0.3]}, {"donor": "H₂O", "B3LYP-D4_lengths_Å": [2.314], "ωB97M-V_bond_orders": [0.12]}], "ωB97M-V_charges_e": {"Fe": 1.98, "F, on average": -0.81, "H₂O": 0.05}, "ωB97M-V_spin_on_the_centre": 4.37, "most_positive_proton": {"on": "O", "ωB97M-V_charge_e": 0.422, "B3LYP-D4_bond_length_Å": 0.971}, "ωB97M-V_levels_eV": {"highest filled": -10.245, "lowest empty": 0.375}, "ωB97M-V_dipole_D": 7.47, "ωB97M-V_SMD_solvation_energy_kJ_per_mol": -927.0, "B3LYP-D4_zero_point_energy_kJ_per_mol": 83.6, "symmetry_number": 4, "searched": {"relaxations by the learned potential": 704, "constitutions ranked by DFT": 10, "forms that DFT began to relax": 16}, "other_forms": [{"form": "[FeF₅]²⁻", "spin": "sextet", "shape": "trigonal bipyramidal", "donors": {"F": 5}, "free_energy_above_it_with_no_outer_waters_kJ_per_mol": {"ωB97M-V": -3.4, "PBE0-D3(BJ)": -10.5, "r²SCAN-D4": -5.0, "LC-ωPBE-D3(BJ)": -11.6}}], "B3LYP-D4_harmonic_wavenumbers_cm⁻¹": "31 84 116 133 169 186 188 216 225 232 243 333 415 424 429 437 475 490 1574 3752 3827", "B3LYP-D4_atoms_Å": "Fe 0.000 0.000 0.000; F 1.343 -0.238 -1.393; F -1.077 0.289 1.592; F 0.300 -1.840 0.574; F -1.491 -0.363 -1.147; F 0.059 1.917 -0.297; O 1.813 0.365 1.390; H 2.056 -0.531 1.676; H 2.572 0.669 0.867", "its_clusters_with_outer_waters": [{"hydrogen_bonds_given_to_the_outer_waters": 2, "hydrogen_bonds_taken_from_them": 9, "ωB97M-V_charge_on_them_e": -0.41, "B3LYP-D4_bonds_to_the_centre_Å": {"F": [1.931, 1.952, 1.957, 1.967, 1.967], "H₂O": [2.12]}, "ωB97M-V_chemical_potential_less_that_with_no_outer_waters_kJ_per_mol": -60.2}], "the_first_cluster's_B3LYP-D4_atoms_Å": "Fe 0.000 0.000 0.000; F 0.936 -0.299 -1.704; F -0.886 0.203 1.733; F 0.114 -1.936 0.331; F -1.714 -0.147 -0.921; F 0.073 1.913 -0.254; O 1.832 0.222 1.044; H 2.188 -0.547 1.562; H 2.604 0.600 0.549; O 2.490 -3.152 0.004; H 1.578 -2.783 0.054; H 2.955 -2.527 -0.599; O -2.069 -3.303 1.101; H -2.571 -2.609 1.581; H -1.223 -2.852 0.875; O 3.894 1.282 -0.374; H 3.351 1.978 -0.837; H 4.569 1.757 0.133; O 3.465 -1.174 -1.727; H 2.523 -0.898 -1.802; H 3.863 -0.415 -1.255; O 2.153 2.966 -1.563; H 1.374 2.655 -1.041; H 2.019 2.528 -2.433; O -2.716 -2.625 -1.586; H -2.340 -1.727 -1.476; H -2.607 -3.006 -0.688; O 2.874 -1.895 2.386; H 3.808 -1.746 2.593; H 2.871 -2.465 1.574; O 1.481 1.339 -3.739; H 2.231 0.939 -4.204; H 1.244 0.688 -3.036; O -3.933 0.856 4.229; H -4.797 1.219 3.983; H -3.760 0.143 3.566; O -4.221 0.144 -0.024; H -3.311 0.088 -0.401; H -4.751 -0.455 -0.572; O -1.766 2.359 3.137; H -2.542 1.938 3.564; H -1.389 1.637 2.589; O -3.209 -0.980 2.297; H -3.718 -0.651 1.519; H -2.319 -0.579 2.149"}], "run_times": ["a search by a learned potential (OrbMol-v2, with a cheap continuum), with single points by B3LYP-D4 in C-PCM water in PySCF, 3 runs (3 to 11 atoms): 18 to 77 s each on 8 vCPUs (AMD EPYC).", "relaxation of the likeliest forms by B3LYP-D4 in C-PCM water, in PySCF, 4 runs (9 to 11 atoms): 162 to 314 s each on 8 vCPUs (AMD EPYC).", "a search by a learned potential (OrbMol-v2, with a cheap continuum), with single points and forces by B3LYP-D4 in C-PCM water in PySCF, 2 runs (9 to 11 atoms): 111 to 159 s each on 8 vCPUs (AMD EPYC, Intel Xeon).", "a search by a learned potential (OrbMol-v2, with a cheap continuum and a closed-shell stand-in for the centre), with single points by B3LYP-D4 in C-PCM water in PySCF, 2 runs (8 to 9 atoms): 58 s each on 8 vCPUs (AMD EPYC, Intel Xeon).", "relaxation of the likeliest forms by B3LYP-D4 in C-PCM water, in PySCF, 4 runs (3 to 6 atoms): 17 to 159 s each on 4 vCPUs (AMD EPYC).", "a search by a learned potential (OrbMol-v2, with a cheap continuum and a closed-shell stand-in for the centre), with single points and forces by B3LYP-D4 in C-PCM water in PySCF, 2 runs (9 to 11 atoms): 101 to 115 s each on 8 vCPUs (AMD EPYC).", "vibrations by B3LYP-D4 in C-PCM water, in PySCF, 5 runs (3 to 9 atoms): 5 to 219 s each on 4 vCPUs (AMD EPYC, Intel Xeon).", "def2-TZVPD single points in PySCF, in four functionals in SMD water, and in ωB97M-V also in C-PCM and a vacuum, 11 runs (1 to 11 atoms): 8 to 351 s each on 4 vCPUs (AMD EPYC, Intel Xeon).", "vibrations by B3LYP-D4 in C-PCM water, in PySCF (11 atoms): 123 s on 16 vCPUs (Intel Xeon).", "a search of outer waters by a learned potential (OrbMol-v2, with a cheap continuum), 7 runs (37 to 47 atoms): 409 to 867 s each on 32 vCPUs (AMD EPYC).", "relaxation with outer waters by B3LYP-D4 in C-PCM water, in PySCF, 11 runs (37 to 47 atoms): 219 to 1,840 s each on 16 vCPUs (AMD EPYC, Intel Xeon).", "a search of outer waters by a learned potential (OrbMol-v2, with a cheap continuum), with a closed-shell stand-in for the centre, 4 runs (41 to 47 atoms): 404 to 1,142 s each on 32 vCPUs (AMD EPYC, Intel Xeon).", "def2-TZVPD single points in PySCF, in three functionals in SMD water, 4 runs (41 to 47 atoms): 797 to 1,399 s each on 16 vCPUs (AMD EPYC, Intel Xeon).", "vibrations with outer waters by B3LYP-D4 in C-PCM water, in PySCF, 7 runs (37 to 47 atoms): 590 to 1,951 s each on 32 vCPUs (AMD EPYC).", "single point by B3LYP-D4 in C-PCM water, in PySCF (1 atoms): 10 s on 4 vCPUs (AMD EPYC).", "def2-TZVPD single points in PySCF, in three functionals in SMD water, 3 runs (37 atoms): 510 to 528 s each on 8 vCPUs (AMD EPYC)."]}